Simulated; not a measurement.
{"formula": "Mg2[B2O4(OH)](OH)", "space_group": "P2_1/c", "property": "band gap", "method": {"name": "HSE06, without phonons or spin–orbit coupling, but for the values that name the coupling", "program": "dft"}, "notes": ["Coordinates of k are in the reciprocal axes of the conventional cell."], "structure": {"cell": {"a": 3.12, "b": 10.386, "c": 12.582, "beta": 95.99}, "sites": [["Mg", "4e", 0.2089, 0.0788, 0.4125], ["Mg", "4e", 0.2632, 0.6371, 0.4953], ["H", "4e", 0.186, 0.118, 0.1951], ["H", "4e", 0.358, 0.7421, 0.1616], ["B", "4e", 0.1241, 0.0485, 0.8066], ["B", "4e", 0.2613, 0.1685, 0.6379], ["O", "4e", 0.1044, 0.0502, 0.2475], ["O", "4e", 0.218, 0.0439, 0.9142], ["O", "4e", 0.2247, 0.1551, 0.748], ["O", "4e", 0.2761, 0.2082, 0.1007], ["O", "4e", 0.2804, 0.0621, 0.5763], ["O", "4e", 0.2936, 0.7054, 0.0912]], "relaxed_in": "r²SCAN", "starting_structure": "a measured one from the Crystallography Open Database"}, "values": {"band_gap_eV": 7.49, "gap_type": "direct", "valence_top_at": "Γ", "conduction_bottom_at": "Γ", "least_direct_gap_eV": 7.49, "band_gap_with_spin_orbit_eV": 7.49}, "ground_state": {"method": "r²SCAN", "program": "dft", "energy_above_hull_meV_per_atom": 0, "band_gap_eV": 6.34, "magnetic_order": "none"}, "notes_on_the_results": {"notes": ["The valence bands are as high at the zone-boundary point k = (0, 0, 0.5), to within 0.01 eV.", "Spin–orbit coupling doesn't change the gap in r²SCAN on this structure, and so is taken not to change HSE06's."], "on_the_method": {"known_error": "In our tests on 19 crystals other than halides to which it gave over 6 eV, HSE06 missed the measured gap, mostly an edge of absorption, by 0.65 eV on average, and was usually too narrow."}}, "run_times": {"this_property": ["HSE06 single point with band energies (48 atoms, 12 k-points, bands at 5 k-points): 55 s on 16 vCPUs (AMD EPYC).", "r²SCAN+SOC single point with band energies (48 atoms, 28 k-points, with a search for the band edges over many further k-points): 28 s on 16 vCPUs (AMD EPYC).", "Together these used 22 vCPU-minutes.", "Of these, the runs added for a study of the band edges with spin–orbit coupling (methods run: r²SCAN+SOC) used 7.5 vCPU-minutes.", "A calculation may also rest on runs that weren't added for it."]}}